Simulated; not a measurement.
{"step": "Rh(cod)(Cp)* + O* → Rh(cyclo[CCH2CH2CHCHCH2CH2CH])(Cp)* + OH*", "abbreviations": {"cod": "1,5-cyclooctadiene, C8H12", "Cp": "cyclopentadienyl, C5H5"}, "face": "Rh(211)", "about": "Part of a network of reactions for the thermal atomic layer deposition of Rh on itself. The slab was cut from the crystal at rev-vdW-DF2's lattice (a = 3.811 Å), and is 8.4 Å thick, with its lowest 50% of atoms held. It has (111) terraces three atoms wide, between (100) steps. In rev-vdW-DF2's tests of this slab with Cl, CO and an adatom, a finer k-mesh than the energies' moved an energy of adsorption by up to 0.02 eV (1.3%), a wider cell (where the site was the same) by 0.006 eV (0.4%), and more held layers by 0.03 eV (1.7%), where the percentages are of those energies' mean size. The clean slab has no moment in rev-vdW-DF2, but r²SCAN+rVV10 has a magnetic state that is 2 meV an atom lower, which isn't used.", "method": "Plane-wave PAW DFT in our DFT code. rev-vdW-DF2 made the structures and vibrations, from starts that learned potentials proposed, and r²SCAN+rVV10, optB88-vdW and RPBE are single points on those structures. optB88-vdW is close kin to rev-vdW-DF2, so their agreement shows little, and RPBE has no dispersion, so it binds large fragments too weakly. A star marks what is adsorbed. Each fragment is alone in its cell on a clean face, where a film that grows is crowded and rough. Energies are electronic, with no zero-point energy unless they say so. The slab is Rh120, with its lowest 60 atoms held, in a cell of 1.78 nm² by 27.5 Å, with a dipole correction. Its k-mesh is 2×2 shifted for structures and 2×2 shifted for energies, which are extrapolated from a Gaussian smearing of 0.2 eV. Each energy had a search for lower electronic states. rev-vdW-DF2's also tested for a magnet, and the other methods have spin only where it found one. Wavenumbers are with the slab held still, so by the reduced mass the stretch of a bond to one of its atoms is too low, by up to about half where that atom is much the lighter. Reactants and products are each at their lowest found, and apart, from runs that aren't among those timed here. For a metal complex that any cycle doses, a whole silane, H2, O2, O3 and N2O, that is only among the forms in which it lands from the gas. Atoms count as bonded within 1.22 times the sum of their covalent radii plus 0.1 Å, and hollows of different stacking aren't told apart.", "search": "The learned potential PET-MAD began 18 scans and 40 guesses with the bonds half made, and refined the lowest, which it also tried at 24 other places. Another learned potential climbed from 32 copies of the lowest tops. DFT tried 2 of the lowest paths, and a lower one may exist. Moves between sites and conformers are taken to be faster than the step. One calculator jumped between all these structures, which is the likely cause of any warning on its trajectory's energy.", "known_errors": ["Against 15 barriers of small molecules on Ru, Rh, Ir and NiAl, derived from measurements (three are those of functionals that match molecular beams, one of them RPBE), the mean absolute error was 0.41 eV (46% of the mean size) in rev-vdW-DF2, 0.50 (55%) in r²SCAN+rVV10, 0.35 (39%) in optB88-vdW and 0.16 (18%) in RPBE. On average rev-vdW-DF2 put the 7 from the gas 0.56 eV (77%) too low, the 5 splittings on the surface 0.29 eV (31%) too low and the 3 recombinations 0.28 eV (22%) too high. In rev-vdW-DF2, 29 differences between them of over 0.2 eV (0.87 on average) were 58% off, and 86% had the right sign. So rev-vdW-DF2 missed our pass mark (0.2 eV and 25%, with differences under 50% off and 85% right in sign). RPBE met it. Trends between faces are barely tested. No measured case had a halogen, a precursor or a large ligand, or was on Mo or a silicide.", "In all 26 whole reactions that were checked against tabulated enthalpies (of metal halides, carbonyls and RuO₄), all four methods put the way from the gaseous precursor to the film too far uphill, by a mean 1.6 to 1.9 eV a molecule (47% to 57% of the mean size). Their spread doesn't show this error, and how it's shared among the steps is unknown.", "A random 162 steps were searched again on PET-MAD alone, about three times as hard and from another seed. In rev-vdW-DF2 its top was over 0.1 eV lower (about 14% of a typical barrier) in 24, and that much higher in 11. Only 10 of the lower ones were converged saddles that lead to the products, and those were at most 0.5 eV lower.", "As a test of the program alone, VASP made r²SCAN+rVV10 single points on the same structures for 1099 steps of smaller fragments without spin. Its barriers differed from our DFT code's by a mean 0.004 eV (0.6% of their mean size), and by at most 0.03."], "outcome": "The top is a saddle that was converged on DFT's forces, with a negative curvature along its mode. DFT relaxations from its two sides gave the structures before and after it. Those could stop at 0.05 eV/Å, so either may be a shelf and no true minimum.", "top_above_the_reactants_eV": {"rev-vdW-DF2": 0.64, "r²SCAN+rVV10": 0.66, "optB88-vdW": 0.73, "RPBE": 0.9, "range": "0.26 eV, 35% of their mean size (0.09 eV without RPBE)"}, "reaction_energy_eV": {"rev-vdW-DF2": -1.67, "r²SCAN+rVV10": -1.82, "optB88-vdW": -1.65, "RPBE": -1.94, "range": "0.29 eV, 16% of their mean size (0.17 eV without RPBE)", "signs": "agree"}, "rates": {"about": "By transition-state theory, at kT/h over the highest in free energy of the top and the two sides, with no tunnelling, diffusion or count of equivalent paths. Where two fragments meet, a constant is per site, and is to be multiplied by both coverages. The adsorbate's atoms vibrate harmonically on a rigid slab, with imaginary modes and those under 50 cm⁻¹ raised to that, which understates the entropy of what is loosely bound.", "°C": [200, 300, 400], "forward": {"rev-vdW-DF2_zero_point_change_to_the_top_eV": -0.19, "rev-vdW-DF2_prefactor_over_the_top_at_300_°C_per_s": "1.7e+12", "log10_rate_constant_per_s": {"rev-vdW-DF2": [7.4, 8.3, 8.9], "r²SCAN+rVV10": [7.2, 8.1, 8.8], "optB88-vdW": [6.4, 7.5, 8.2], "RPBE": [4.6, 6.0, 6.9], "range": [2.8, 2.3, 2.0], "range_without_RPBE": [1.0, 0.8, 0.7]}}, "backward": {"rev-vdW-DF2_zero_point_change_to_the_top_eV": -0.21, "rev-vdW-DF2_prefactor_over_the_top_at_300_°C_per_s": "5.1e+11", "log10_rate_constant_per_s": {"rev-vdW-DF2": [-10.6, -6.7, -4.0], "r²SCAN+rVV10": [-12.5, -8.3, -5.3], "optB88-vdW": [-11.4, -7.3, -4.5], "RPBE": [-16.4, -11.5, -8.1], "range": [5.8, 4.8, 4.1], "range_without_RPBE": [1.9, 1.6, 1.3]}}}, "in_rev-vdW-DF2": {"apart": {"Rh(cod)(Cp)*": "Rh to 5 Rh; C to 1 Rh (×5)", "O*": "O to 2 Rh", "Rh(cyclo[CCH2CH2CHCHCH2CH2CH])(Cp)*": "Rh to 5 Rh; C to 1 Rh (×8)", "OH*": "O to 2 Rh"}, "along_the_path": {"before": {"eV_against_the_top_on_the_structures_mesh": -0.41, "parting_C2–H3_Å": 1.11, "forming_H3–O32_Å": 2.11, "bonded": "Rh to 5 Rh; C to 1 Rh (×6); H to 1 Rh (×2); O to 2 Rh"}, "top": {"eV_against_the_top_on_the_structures_mesh": 0.0, "parting_C2–H3_Å": 1.3, "forming_H3–O32_Å": 1.34, "bonded": "Rh to 5 Rh; C to 1 Rh (×6); H to 1 Rh (×2); O to 2 Rh"}, "after": {"eV_against_the_top_on_the_structures_mesh": -0.99, "parting_C2–H3_Å": 2.75, "forming_H3–O32_Å": 0.98, "bonded": "Rh to 5 Rh; C to 1 Rh (×6); H to 1 Rh; O to 2 Rh"}}, "at_the_top": {"bonds_to_the_slab_Å": {"Rh1–Rh(s)": [2.67, 2.7, 2.74, 2.75, 2.78], "C2–Rh(s)": [2.09], "C14–Rh(s)": [2.3], "H15–Rh(s)": [1.94], "H18–Rh(s)": [1.98], "C22–Rh(s)": [2.22], "C24–Rh(s)": [2.04], "C26–Rh(s)": [2.2], "C30–Rh(s)": [2.14], "O32–Rh(s)": [1.96, 1.99]}, "own_bonds_Å": {"C2–H3": 1.3, "Rh1–C4": 2.2, "C2–C4": 1.45, "C4–C6": 1.53, "C6–C9": 1.54, "Rh1–C12": 2.17, "C9–C12": 1.52, "Rh1–C14": 2.27, "C12–C14": 1.43, "C14–H15": 1.15, "C14–C16": 1.51, "C2–C19": 1.51, "C16–C19": 1.54, "C22–C24": 1.48, "C24–C26": 1.48, "Rh1–C28": 2.15, "C26–C28": 1.49, "C22–C30": 1.48, "C28–C30": 1.5}, "bader_charge_e": -0.83, "bader_charges_e": {"Rh1": 0.28, "C2": -0.24, "C4": -0.11, "C6": 0.05, "C9": 0.05, "C12": -0.06, "C14": -0.15, "C16": 0.04, "C19": 0.04, "C22": -0.09, "C24": -0.1, "C26": -0.1, "C28": -0.07, "C30": -0.09, "O32": -0.81}, "work_function_eV": {"clean": 5.14, "with_it": 4.32}, "d_band_centre_of_the_bonded_atoms_when_clean_eV": -1.74, "largest_move_of_a_slab_atom_Å": 0.2, "wavenumbers_cm-1": "1245i 87 96 118 125 141 148 164 181 187 199 212 240 259 270 304 313 329 333 344 348 392 435 451 501 547 553 569 594 627 675 716 728 736 755 771 778 801 804 840 850 869 882 898 900 908 936 946 953 959 987 1005 1011 1014 1041 1067 1080 1122 1144 1166 1182 1187 1197 1202 1209 1213 1241 1250 1263 1265 1276 1281 1297 1313 1321 1336 1397 1415 1435 1449 2417 2589 2721 2890 2908 2916 2921 2930 2930 2936 2944 2963 2982 2991 3004 3052", "structure_Å": "Rh1 0.00 0.00 0.94; C2 2.15 -1.75 1.48; H3 3.45 -1.80 1.60; C4 1.90 -0.41 1.97; H5 2.62 0.34 1.55; C6 1.74 -0.16 3.47; H7 1.90 0.92 3.65; H8 2.54 -0.68 4.02; C9 0.35 -0.56 4.00; H10 0.02 0.15 4.77; H11 0.40 -1.54 4.51; C12 -0.69 -0.63 2.90; H13 -1.62 -0.09 3.10; C14 -0.84 -1.79 2.07; H15 -1.95 -2.07 1.94; C16 0.02 -3.02 2.23; H17 -0.33 -3.57 3.12; H18 -0.17 -3.73 1.37; C19 1.56 -2.88 2.28; H20 1.99 -3.84 1.95; H21 1.87 -2.75 3.33; C22 -0.52 4.18 1.01; H23 -0.27 5.23 1.23; C24 -1.81 3.67 1.52; H25 -2.38 4.30 2.23; C26 -1.63 2.24 1.81; H27 -2.26 1.80 2.60; C28 -0.17 1.95 1.84; H29 0.21 1.72 2.84; C30 0.52 3.16 1.26; H31 1.40 3.49 1.84; O32 4.78 -1.65 1.50; Rh(s) -0.28 1.45 -1.38; Rh(s) 0.27 -1.22 -1.43; Rh(s) 2.14 0.58 -0.69; Rh(s) -2.43 1.08 0.12; Rh(s) -1.94 -1.66 0.05; Rh(s) 2.59 -2.06 -0.53; Rh(s) -1.44 -4.33 -0.02; Rh(s) -0.82 4.12 -1.19; Rh(s) -3.13 3.64 -0.03; Rh(s) 1.57 3.19 -0.60; Rh(s) 4.64 -0.29 0.05; Rh(s) 5.10 -2.96 0.08"}}, "notes": ["Whatever has over nine atoms other than H is in a wider cell than the rest. Each energy is taken against its own cell's clean slab."], "doubts": ["Some of these results are doubtful; see the notes after them."], "notes_on_the_results": {"doubts": ["Rh(cod)(Cp)* has a ring that lies on the slab, and holds its Rh by only one carbon, so it's well on the way to splitting.", "Rh(cyclo[CCH2CH2CHCHCH2CH2CH])(Cp)* has a ring that lies on the slab, and holds its Rh by only one carbon, so it's well on the way to splitting."]}, "run_times": ["a search for a fragment's poses with the learned potential PET-MAD (151 atoms): 1,930 s on 16 vCPUs (Intel Xeon).", "a search for a step's saddles with the learned potential PET-MAD (152 atoms): 3,351 s on 16 vCPUs (AMD EPYC).", "rev-vdW-DF2 search for a saddle and its ends in our DFT code, with the learned potential PET-MAD choosing the steps (152 atoms): 3,180 s on 16 vCPUs (AMD EPYC).", "rev-vdW-DF2 relaxation of a slab in our DFT code (120 atoms): 124 s on 16 vCPUs (AMD EPYC).", "rev-vdW-DF2 single point on a slab in our DFT code, with a search for lower electronic states, 3 runs (120 to 152 atoms): 92 to 991 s each on 16 vCPUs (AMD EPYC).", "r²SCAN+rVV10 single point on a slab in our DFT code, with a search for lower electronic states, 2 runs (120 to 152 atoms): 231 to 371 s each on 16 vCPUs (AMD EPYC).", "optB88-vdW single point on a slab in our DFT code, with a search for lower electronic states, 2 runs (120 to 152 atoms): 150 to 196 s each on 16 vCPUs (AMD EPYC, Intel Xeon).", "RPBE single point on a slab in our DFT code, with a search for lower electronic states, 2 runs (120 to 152 atoms): 76 to 216 s each on 16 vCPUs (AMD EPYC, Intel Xeon).", "searches for saddles and their ends with a learned potential, and not DFT (152 atoms): 30 s on one shared H100.", "rev-vdW-DF2 force constants of an adsorbate by finite differences in our DFT code, 6 runs (152 atoms): 1,651 to 7,302 s each on 16 vCPUs (AMD EPYC, Intel Xeon)."]}